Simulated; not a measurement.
{"formula": "LaAu2Al5", "space_group": "Immm", "property": "relaxed structure and formation energy", "method": {"name": "r²SCAN", "program": "our DFT code", "known_error": "On alloys and other crystals with few anions or none in our tests, it missed measured formation enthalpies by 0.05 eV per atom and volumes by 1.5% on average. Its competing phases and elements may have used any of our builds. Put on one zero, their energies agreed within 0.13 meV per atom in nine of ten, but about one magnetic run in fifty ended in another state."}, "notes": ["A learned potential took the relaxation's first steps, and DFT finished it. No distortion of lower symmetry was looked for, except any that an order of spins or orbitals brings, so the crystal may be unstable against one.", "The values with spin–orbit coupling rest on a further run, with no atom moved. All the others leave it out. In our tests on six compounds, our DFT code and VASP differed by 0.01 eV per atom on average in the coupling's effect on the formation energy.", "The hull is built from a list of measured and predicted phases of these elements, in the same method. Most of those were relaxed by a learned potential and then loosely by DFT, which in a few left the potential's cell as it was.", "In our tests the cohesive energies of 22 transition metals missed by 0.4 eV per atom on average, and a compound carries its elements' errors in proportion.", "The states at the Fermi level are averaged over about 0.1 eV.", "A label such as Al1 counts that element's sites, in the structure's order.", "The formation energy is relative to double hcp La, fcc Au and fcc Al.", "Our list of phases has no other structure of this formula, so none was compared."], "structure": {"cell": {"a": 4.19, "b": 7.347, "c": 10.02}, "sites": [["La", "2a", 0, 0, 0], ["Au", "4j", 0.5, 0, 0.2505], ["Al", "2d", 0.5, 0, 0.5], ["Al", "8l", 0, 0.186, 0.3578]], "relaxed_in": "r²SCAN", "before_relaxation": {"source": "a calculated one from the Alexandria database", "space_group": "Immm", "cell": {"a": 4.208, "b": 7.389, "c": 10.09}, "sites": [["La", "2a", 0, 0, 0], ["Au", "4j", 0.5, 0, 0.2501], ["Al", "2d", 0.5, 0, 0.5], ["Al", "8l", 0, 0.1868, 0.3591]]}}, "values": {"formation_energy_eV_per_atom": -0.564, "energy_above_hull_meV_per_atom": 68, "cohesive_energy_eV_per_atom": 4.16, "band_gap_eV": 0.0, "states_at_fermi_level_per_eV_per_atom": 0.32, "unenhanced_sommerfeld_coefficient_mJ_per_K2_per_mol_of_atoms": 0.74, "density_g_per_cm3": 7.19, "volume_Å3_per_atom": 19.28, "magnetic_order": "none", "formation_energy_with_spin_orbit_eV_per_atom": -0.591, "band_gap_with_spin_orbit_eV": 0.0, "states_at_fermi_level_with_spin_orbit_per_eV_per_atom": 0.31, "dimensions_of_bonding": 3, "is_polar": false, "nearest_neighbours_Å": {"Au–Al": 2.5, "La–Au": 3.27}, "neighbours": {"La": "4 Au at 3.27 Å and 10 Al (8 at 3.43 and 2 at 3.67 Å)", "Au": "7 Al (1 at 2.50, 2 at 2.55 and 4 at 2.72 Å) and 2 La at 3.27 Å", "Al1": "2 Au at 2.50 Å (180° apart), 8 Al at 2.88 Å and 2 La at 3.67 Å", "Al2": "3 Au (1 at 2.55 and 2 at 2.72 Å), 6 Al at 2.73 to 3.15 Å and 2 La at 3.43 Å"}, "lowest_mixture_of_other_formulas": [{"formula": "LaAuAl3", "space_group": "I4mm", "share_of_atoms": 0.625, "formation_energy_eV_per_atom": -0.721, "structure_is_from": "the Materials Project"}, {"formula": "AuAl2", "space_group": "Fm-3m", "share_of_atoms": 0.375, "formation_energy_eV_per_atom": -0.483, "structure_is_from": "the Materials Project"}], "energy_above_that_mixture_meV_per_atom": 68}, "notes_on_the_results": {"notes": ["No lower state came from starting with parallel or opposed spins."]}, "run_times": {"relaxation_and_ground_state": ["The learned potential PET-MAD, first guess at the structure, which DFT may not use (8 atoms): 12 s on 4 vCPUs (Intel Xeon).", "Our DFT code, r²SCAN single point, 8 runs (8 atoms): from 8 s (300 k-points, light settings) to 18 s (576 k-points) on 4 vCPUs (AMD EPYC), summing to 1.7 min.", "Our DFT code, r²SCAN single point, 4 runs (16 atoms, spin-polarised, light settings): from 10 s (144 k-points) to 13 s (150 k-points) on 16 vCPUs (AMD EPYC), summing to 47 s.", "Our DFT code, r²SCAN relaxation (8 atoms, 288 k-points, 5 steps): 9 s on 16 vCPUs (AMD EPYC).", "Our DFT code, r²SCAN single point with band energies (8 atoms, 288 k-points, bands at 244 k-points): 13 s on 16 vCPUs (AMD EPYC).", "Our DFT code, r²SCAN single point with density of states (8 atoms, 135 k-points, 1,080-point k-mesh for the density of states): 18 s on 4 vCPUs (AMD EPYC).", "Our DFT code, r²SCAN+SOC single point with density of states (8 atoms, 135 k-points, 1,080-point k-mesh for the density of states): 23 s on 16 vCPUs (AMD EPYC).", "Together these used 33 vCPU-minutes."]}}